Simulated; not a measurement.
{"formula": "C17H11N3", "space_group": "P-1", "property": "refractive index and optical absorption", "method": {"name": "r²SCAN+rVV10 by independent particles, moved to HSE06's gap, without excitons, local fields, phonons or spin–orbit coupling", "program": "dft", "known_error": "In our tests on three crystals of molecules or rare-gas atoms the refractive index was 6 to 9% too high, partly because their relaxed cells are denser than the measured ones."}, "notes": ["Local fields, which are strong in a molecule or a molecular ion, would lower the index most along its bonds, and can halve the birefringence.", "The onsets rest on HSE06's gap, which is too narrow in such crystals, and leave out excitons, which lower a real edge and so take back much of that error, or reverse it. In our two tests, that gap lay 0.3 and 0.4 eV above the measured edge of absorption.", "Coordinates of k are in the reciprocal axes of the conventional cell.", "The remaining notes are on the crystal's structure and ground state.", "In a crystal of molecules, the gap in r²SCAN+rVV10 was typically 35 to 45% narrower than by G₀W₀ in our tests."], "values": {"refractive_index_at_long_wavelengths": 1.91, "electronic_permittivity": 3.65, "refractive_index_at_589_nm": 2.0, "refractive_index_at_589_nm_by_polarisation": {"at 25° from a": 1.68, "at 8° from b": 2.05, "at 23° from c": 2.24}, "birefringence_at_long_wavelengths": 0.468, "birefringence_at_589_nm": 0.567, "abbe_number": 11, "onset_of_direct_absorption_at_1_per_μm_eV": 3.04, "onset_above_band_gap_eV": 0.04, "onset_of_direct_absorption_at_10_per_μm_eV": 3.98, "direct_absorption_at_589_nm_per_μm": 0, "efficiency_of_an_ideal_solar_cell_0.5_μm_thick_by_direct_absorption_percent": 3.7}, "structure": {"cell": {"a": 6.953, "b": 8.527, "c": 11.659, "alpha": 78.81, "beta": 75.42, "gamma": 64.58}, "sites": [["C", "2i", 0.0139, 0.2758, 0.253], ["C", "2i", 0.0026, 0.3007, 0.4573], ["C", "2i", 0.1103, 0.292, 0.3394], ["C", "2i", 0.1381, 0.8799, 0.21], ["C", "2i", 0.1732, 0.1538, 0.0711], ["C", "2i", 0.1804, 0.7057, 0.2059], ["C", "2i", 0.1863, 0.9728, 0.1033], ["C", "2i", 0.2032, 0.7019, 0.5104], ["C", "2i", 0.1929, 0.727, 0.7149], ["C", "2i", 0.2557, 0.1676, 0.9415], ["C", "2i", 0.2665, 0.6321, 0.0982], ["C", "2i", 0.2702, 0.3077, 0.8628], ["C", "2i", 0.276, 0.8848, 0.9993], ["C", "2i", 0.2996, 0.7158, 0.597], ["C", "2i", 0.3166, 0.0073, 0.8982], ["C", "2i", 0.3464, 0.278, 0.7432], ["C", "2i", 0.408, 0.1123, 0.7096], ["H", "2i", 0.0794, 0.3111, 0.5243], ["H", "2i", 0.0689, 0.9393, 0.293], ["H", "2i", 0.1436, 0.6261, 0.2856], ["H", "2i", 0.2218, 0.4342, 0.8929], ["H", "2i", 0.2713, 0.2923, 0.3125], ["H", "2i", 0.2882, 0.6924, 0.4188], ["H", "2i", 0.2683, 0.7364, 0.7827], ["H", "2i", 0.2963, 0.4971, 0.0948], ["H", "2i", 0.3584, 0.3827, 0.6762], ["H", "2i", 0.4604, 0.7169, 0.5729], ["H", "2i", 0.4728, 0.0874, 0.6167], ["N", "2i", 0.1145, 0.28, 0.1333], ["N", "2i", 0.3157, 0.7196, 0.9942], ["N", "2i", 0.3947, 0.9756, 0.7851]], "relaxed_in": "r²SCAN+rVV10", "starting_structure": "a measured one from the Crystallography Open Database"}, "ground_state": {"method": "r²SCAN+rVV10", "program": "dft", "energy_above_hull_meV_per_atom": 233, "magnetic_order": "none"}, "notes_on_the_results": {"notes": ["Every transition is moved up by 0.86 eV, which makes the least direct gap 3.04 eV, as in HSE06. The band gap in HSE06 is 2.99 eV, and without phonons nothing is absorbed between the two.", "The transition across r²SCAN+rVV10's least direct gap, at a point near k = (0.07, 0.5, 0.46), is weak: its Kane energy 2|p|²/m is 0.28 eV, as a mean over polarisations. The first transition at that point whose mean Kane energy is 1 eV or more lies 1.41 eV higher.", "Some polarisation reaches 1 per μm at 3.04 eV, and at 3.92 eV all of them do, a spread of 0.88 eV. The first polarisation lies at 41° from c and the last at 25° from a, 84° apart. In between, the strongest absorption falls back to 0.94 per μm, at 3.70 eV.", "Up to 10 eV, the mean ε₂, smoothed by 0.1 eV, has 5 peaks, of which the lowest in energy and the most prominent are 1.0 at 3.3 eV, 5.6 at 4.7 eV, 4.8 at 5.5 eV and 3.5 at 6.4 eV.", "Sunlight (AM1.5G) offers 1.9 mA/cm² above the band gap of 2.99 eV, of which a film 500 nm thick on a mirror, with no reflection at its front, absorbs 1.5. With only the radiative loss of a perfect absorber with that gap, a film's efficiency would be 3.7%.", "The remaining notes are on the crystal's structure and ground state.", "Its volume ends 7% smaller than in the measured structure from which it began. The calculation leaves out thermal and zero-point expansion."]}, "run_times": {"this_property": ["HSE06 single point with band energies (62 atoms, 18 k-points, bands at 7 k-points): 36 s on 32 vCPUs (Intel Xeon).", "r²SCAN+rVV10 single point with independent-particle optics (62 atoms, 32 k-points, 16-point k-mesh for the optics, 241 bands, k·p interpolation between the k-points): 70 s on 16 vCPUs (Intel Xeon).", "r²SCAN+rVV10 single point with independent-particle optics (62 atoms, 32 k-points, 1 k-point for the optics, 80 empty bands): 21 s on 16 vCPUs (AMD EPYC).", "Together these used 43 vCPU-minutes."]}}